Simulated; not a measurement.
{"material": "amorphous Sb₅₃Te₂₂S₁₈Se₇", "nominal_atomic_percent": {"S": 18.0, "Sb": 53.0, "Se": 7.0, "Te": 22.0}, "how_its_cells_were_made": "A learned potential (a NEP) cooled 6 melts of about 100 atoms (starting temperature 1200 K) at 0.7 to 2.1 K/ps, under 0.3 GPa, and another, PET-MAD, annealed them. VASP, in r²SCAN+rVV10 without spin, then relaxed each glass's atoms and volume at 0 K. The melts were cooled under a load, which was chosen to bring six trial glasses near their measured densities. So fast a quench leaves more disorder than a real glass has, and the composition may really crystallise or unmix.", "cell": "Number 3 of 6. One cell's values scatter about the glass's.", "atoms_in_the_cell": {"S": 18, "Sb": 52, "Se": 7, "Te": 22}, "structure": {"method": "A learned potential's quench, last relaxed in r²SCAN+rVV10 by our DFT code.", "cubic_cell_side_angstrom": 14.534, "positions_angstrom": {"S": [[8.91, 0.72, 9.78], [6.99, 3.85, 9.87], [11.65, 5.21, 4.7], [8.13, 13.21, 3.41], [5.87, 7.38, 9.93], [6.93, 10.88, 10.84], [1.62, 4.42, 12.61], [5.32, 4.98, 3.84], [9.23, 11.86, 8.45], [8.22, 9.99, 5.32], [13.66, 13.58, 2.94], [14.47, 9.32, 5.09], [10.62, 0.84, 4.58], [13.08, 7.0, 2.07], [7.69, 14.48, 6.46], [4.56, 9.26, 13.04], [8.26, 6.46, 5.36], [5.95, 5.22, 13.14]], "Sb": [[1.11, 7.2, 6.73], [11.1, 2.28, 8.74], [7.45, 6.65, 11.7], [5.08, 12.73, 5.31], [11.02, 12.18, 0.07], [1.18, 0.43, 2.95], [8.57, 2.9, 12.32], [0.8, 1.54, 7.31], [12.48, 9.99, 1.37], [6.24, 2.92, 4.79], [10.85, 4.68, 11.09], [4.85, 2.86, 10.6], [3.05, 13.68, 8.96], [4.53, 10.22, 10.77], [3.32, 4.28, 2.54], [13.21, 4.64, 2.9], [7.83, 9.83, 8.77], [7.92, 4.65, 0.04], [12.94, 7.21, 7.73], [0.24, 4.11, 10.43], [7.09, 9.14, 13.34], [3.01, 9.31, 7.38], [1.11, 10.36, 13.89], [12.88, 10.84, 10.11], [6.37, 8.59, 4.44], [10.26, 8.83, 13.08], [9.02, 5.9, 7.63], [6.38, 0.93, 12.15], [12.74, 14.42, 0.85], [3.12, 6.3, 12.25], [9.84, 7.56, 1.99], [9.58, 4.87, 3.34], [1.89, 7.56, 0.04], [7.28, 13.52, 8.69], [9.81, 13.47, 11.27], [10.11, 8.44, 4.86], [1.25, 4.48, 4.59], [13.41, 6.72, 10.51], [13.26, 8.72, 12.9], [10.45, 5.98, 13.69], [11.65, 9.85, 7.69], [9.53, 0.7, 2.41], [6.15, 5.57, 8.24], [12.56, 13.71, 10.27], [3.0, 3.37, 6.68], [8.76, 11.46, 1.76], [5.49, 14.19, 1.61], [13.85, 6.21, 14.38], [9.69, 13.29, 5.58], [13.6, 11.37, 6.16], [2.14, 0.34, 13.58], [2.34, 9.99, 4.59]], "Se": [[5.18, 10.8, 3.54], [14.39, 2.19, 4.49], [12.7, 3.13, 11.94], [0.41, 10.64, 1.8], [7.44, 2.27, 2.51], [4.89, 7.69, 6.42], [5.38, 11.51, 7.6]], "Te": [[1.46, 8.13, 10.82], [3.99, 1.43, 4.1], [13.49, 3.7, 7.62], [14.22, 13.2, 13.26], [0.71, 11.31, 8.59], [1.44, 1.23, 10.15], [10.25, 0.89, 13.29], [2.53, 5.44, 8.64], [12.01, 14.34, 7.52], [0.79, 2.22, 0.72], [7.04, 12.64, 14.3], [4.9, 1.83, 14.37], [2.16, 12.74, 5.32], [2.94, 12.96, 1.03], [11.38, 10.95, 3.85], [2.91, 7.2, 2.59], [9.23, 3.2, 6.84], [11.02, 3.26, 1.38], [9.99, 8.41, 10.28], [5.0, 1.2, 8.27], [3.85, 12.9, 11.55], [7.04, 7.63, 1.29]]}}, "density": {"method": "The volume that VASP's r²SCAN+rVV10 gave after the learned potential's quench.", "known_error": "It was about 4% under the measured density in 32 chalcogenide glasses and films.", "g_per_cm3": 5.55}, "thermal_conductivity": {"method": "Calculated by the harmonic theory of Allen and Feldman, in r²SCAN+rVV10 without spin, by our plane-wave PAW DFT code. That relaxed the cell's atoms again at its volume, to 0.003 eV/Å, and found its force constants by perturbation theory, at 300 eV and Γ. They were interpolated to 4×4×4 wavevectors. The long-ranged forces of the Born charges are left out in this cell, where the filled and empty levels at that k-point, which may be a defect's, lie within 0.5 eV, and the levels there are smeared by 0.05 eV. A mode's diffusivity sums its couplings to the others by the heat flux, and we gave that sum's delta function a Gaussian's standard deviation of 0.34 meV, which is four spacings of the lower half of the modes. The modes have Bose–Einstein statistics, and the structure is frozen at every temperature. Anharmonicity, the long free paths of sound waves, any electrons' heat and a film's interfaces are left out.", "known_error": "It usually reads low, and it failed its check on changes. For about 35 chalcogenide glasses and films at room temperature, it gave a median of about 0.75 of the measured value, and 0.6 to 1.15 for eight in ten. Most bulk selenides read about 0.7, as did Ge₂Sb₂Te₅, the best-measured film, while one laboratory's films and two Te-rich glasses mostly read high. It followed the changes among bulk Ge–Ga–Se glasses, but among like tellurides it did worse than assuming none. Other temperatures are unchecked, and many such glasses soften or crystallise below 600 K.", "at_300_k_w_per_m_k": 0.18, "along_x_y_and_z_at_300_k_w_per_m_k": [0.185, 0.181, 0.172], "by_temperature_w_per_m_k": {"100 K": 0.166, "150 K": 0.174, "200 K": 0.177, "250 K": 0.179, "300 K": 0.18, "400 K": 0.18, "500 K": 0.181, "600 K": 0.181}}, "notes_on_the_results": {"remarks": ["2 of the 6 melts showed Bragg peaks at first, and ended amorphous only when cooled again, faster."]}, "run_times": ["r²SCAN+rVV10 relaxation, perturbation theory and Allen–Feldman sums in our DFT code (99 atoms): 974 s on 16 vCPUs (Intel Xeon)."]}